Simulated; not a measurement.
{"formula": "BaMg2Ga3", "space_group": "Cmcm", "property": "plasma frequency and Fermi velocity", "method": {"name": "r²SCAN", "program": "The DFT code and BoltzTraP2 26.3.1", "known_error": "In our tests on 28 metals, its plasma frequencies missed the measured ones by 13% in the median and were mostly too high, most of all in the magnets Fe and FeSn, at 1.7 and 2.6 times the measured."}, "notes": ["BoltzTraP2 interpolated the bands from 832 irreducible k-points. The sums over the Fermi surface are at 300 K, without spin–orbit coupling. The plasma frequency is Drude's, unscreened. All electrons are taken to have one mean free path λ, which isn't calculated. Correlations that make electrons heavier are left out."], "structure": {"cell": {"a": 10.095, "b": 8.73, "c": 6.649}, "sites": [["Ba", "4c", 0, 0.1862, 0.25], ["Mg", "8e", 0.2885, 0, 0], ["Ga", "4c", 0, 0.568, 0.25], ["Ga", "8g", 0.1333, 0.8132, 0.25]], "relaxed_in": "r²SCAN", "starting_structure": "a calculated one from the Alexandria database"}, "values": {"plasma_frequency_eV": 3.24, "rms_fermi_velocity_1e5_m_per_s": 5.07, "resistivity_times_mean_free_path_1e-16_ohm_m2": 26.2, "lowest_plasma_frequency_eV": 2.65, "highest_plasma_frequency_eV": 3.9, "resistivity_times_mean_free_path_along_best_axis_1e-16_ohm_m2": 19.8, "resistivity_times_mean_free_path_along_worst_axis_1e-16_ohm_m2": 36.4}, "ground_state": {"method": "r²SCAN", "program": "dft", "energy_above_hull_meV_per_atom": 65, "magnetic_order": "none"}, "notes_on_the_results": {"notes": ["The plasma frequency is 3.90 eV along c, 3.02 along b and 2.65 along a, with a root mean square of 3.24. On their own k-mesh, these sums have 0.38 states per eV and atom at the Fermi level.", "The resistivity times λ is 19.8 × 10⁻¹⁶ Ω m² along c, 27.6 along b and 36.4 along a, with a harmonic mean of 26.2."]}, "run_times": {"this_property": ["r²SCAN single point with band energies, 7 runs (12 atoms, 150 k-points): from 10 s (bands at 58 k-points) to 30 s (bands at 832 k-points) on 16 vCPUs (AMD EPYC), summing to 2.4 min.", "BoltzTraP2, band interpolation and Boltzmann transport, 4 runs (12 atoms, 5 bands): from 2 s (58 irreducible k-points) to 5 s (832 irreducible k-points) on 4 vCPUs (AMD EPYC), summing to 14 s.", "Together these used 39 vCPU-minutes."]}}